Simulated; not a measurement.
{"formula": "Cs6O(AsO4)Br", "space_group": "F-43m", "property": "band gap", "method": {"name": "HSE06, without phonons or spin–orbit coupling, but for the values that name the coupling", "program": "dft", "known_error": "In our tests on 150 semiconductors to which it gave 1 to 4 eV, HSE06 missed the measured gap by 0.3 eV on average, and was up to about 1 eV too narrow in ionic ones."}, "structure": {"cell": {"a": 11.579}, "sites": [["Cs", "24f", 0.2415, 0, 0], ["As", "4c", 0.25, 0.25, 0.25], ["O", "4a", 0, 0, 0], ["O", "16e", 0.3347, 0.3347, 0.3347], ["Br", "4d", 0.75, 0.75, 0.75]], "relaxed_in": "r²SCAN+rVV10", "starting_structure": "a calculated one, made by putting other elements into a structure from the Materials Project or the Crystallography Open Database and relaxing it with the learned potential PET-OMat"}, "values": {"band_gap_eV": 3.14, "gap_type": "indirect", "valence_top_at": "L", "conduction_bottom_at": "Γ", "least_direct_gap_eV": 3.26, "least_direct_gap_at": "Γ", "band_gap_with_spin_orbit_eV": 3.13}, "ground_state": {"method": "r²SCAN+rVV10", "program": "dft", "energy_above_hull_meV_per_atom": 54, "band_gap_eV": 2.3, "magnetic_order": "none"}, "notes_on_the_results": {"notes": ["The gap with spin–orbit coupling is HSE06's, less the 0.01 eV that the coupling takes from the gap in r²SCAN on this structure."]}, "run_times": {"this_property": ["HSE06 single point with band energies (13 atoms, 3×3×3 k-mesh, bands at 3 k-points): 11 s on 16 vCPUs (AMD EPYC).", "r²SCAN single point, 2 runs (13 atoms): 6 s (3×3×3 k-mesh) and 15 s (5×5×5 k-mesh) on 4 vCPUs (Intel Xeon).", "r²SCAN single point with band energies, 2 runs (13 atoms, 3×3×3 k-mesh): 14 s (bands at 13 k-points) and 27 s (bands at 22 k-points) on 4 vCPUs (Intel Xeon).", "r²SCAN+SOC single point with band energies (13 atoms, 3×3×3 k-mesh, with a search for the band edges over many further k-points): 32 s on 16 vCPUs (Intel Xeon).", "Together these used 16 vCPU-minutes.", "Of these, the runs added for a study of the band edges with spin–orbit coupling (methods run: r²SCAN, r²SCAN+SOC) used 13 vCPU-minutes.", "A calculation may also rest on runs that weren't added for it."]}}